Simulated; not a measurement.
{"formula": "LaAu(CO3)2", "space_group": "C2/c", "property": "large polarons", "method": {"name": "r²SCAN, by Fröhlich's model and Feynman's solution of it, from the band masses, the Born charges and the vibrations at Γ", "program": "dft", "known_error": "In our tests on six simple semiconductors and halides, the electrons' coupling lay within 20% of the value that follows from measurements in five (listed by Devreese, arXiv:cond-mat/0004497) and was half of it in CuCl (whose measured phonon we took from memory), and holes, edges of d or f bands and compounds of Pb, Bi or Po weren't tested."}, "notes": ["Spin–orbit coupling is left out. Where an edge is made of the levels of Au, other than s levels, it can change that carrier's mass severalfold, and the other values change with the mass.", "Masses are in electron masses, at the polar phonons' energy from each band edge, and α is the Fröhlich coupling. The model leaves out short-range forces, which can trap a carrier whatever its α.", "Here k is in the reciprocal vectors of the cell that is given.", "The remaining notes are on the crystal's structure and ground state.", "In our tests on compounds of Rh, Ir, Pd, Pt or Au with oxygen or a halogen, the gap in r²SCAN was typically 30 to 50% narrower than HSE06's, which may itself be too wide.", "With spin–orbit coupling a gap in r²SCAN is usually too narrow, so it needn't be nearer the real one than the gap without."], "structure": {"cell": {"a": 9.75, "b": 9.218, "c": 7.805, "beta": 124.48}, "sites": [["La", "4e", 0, 0.0831, 0.25], ["Au", "4e", 0, 0.5907, 0.25], ["C", "8f", 0.24, 0.3646, 0.205], ["O", "8f", 0.1239, 0.0923, 0.6278], ["O", "8f", 0.1446, 0.2748, 0.2062], ["O", "8f", 0.2141, 0.4241, 0.0366]], "relaxed_in": "r²SCAN", "starting_structure": "a calculated one from the Alexandria database"}, "values": {"electron_frohlich_coupling": 4.61, "electron_polaron_binding_meV": 209, "electron_polaron_mass_m_e": 4.5, "hole_frohlich_coupling": 12.1, "hole_polaron_binding_meV": null, "hole_polaron_mass_m_e": null, "mean_longitudinal_polar_phonon_meV": 43}, "ground_state": {"method": "r²SCAN", "program": "dft", "energy_above_hull_meV_per_atom": 64, "magnetic_order": "none"}, "notes_on_the_results": {"notes": ["ε∞ is 3.20 and ε₀ is 8.51, and 1/ε∞ − 1/ε₀, as a mean over directions, is 0.196. The longitudinal polar modes that screen most lie between 16 and 196 meV. One mean stands for them only roughly.", "Electrons, at Γ: the conductivity mass is 1.3, and α uses ⟨√m⟩² = 1.4. Summed over the polar modes, α is 4.61, and with a mean phonon of 42 meV the length √(ħ/2mω) is 8.1 Å. The polaron is bound by 209 meV, and its mass is 4.5. With the band's anisotropy, the coupling adds to the polaron's mass, to first order, as α = 5.11 would in a round band. By direction and band, the masses run from about 0.64 to 2.5 or more, so one mass stands for them only roughly. Another valley at the zone-boundary point k = (0, 1, 0), 0.06 eV further from the gap, is left out.", "Holes, at the zone-boundary point k = (0, 1, 0): the conductivity mass is 9.0, and α uses ⟨√m⟩² = 10. Summed over the polar modes, α is 12.07, and with a mean phonon of 43 meV the length √(ħ/2mω) is 2.9 Å. The polaron is bound by 797 meV, and its mass is 3700. With the band's anisotropy, the coupling adds to the polaron's mass, to first order, as α = 15.71 would in a round band. By direction and band, the masses run from about 3.1 to 24 or more, so one mass stands for them only roughly. The polaron's binding and mass count as no value, since so strongly coupled a carrier may well trap itself and hop, which a large polaron's model doesn't describe. Many carriers would lie further from the edge than the band was followed, so the conductivity mass and the polaron's mass are rough.", "Each band within 0.12 eV of an edge is calculated out to 0.4 Å⁻¹ from it, and interpolated smoothly between the calculated directions. The conductivity mass is from the carriers' mean squared speed in those bands, by Boltzmann's weights. Their kT is set to two fifths of the phonons' energy, so that a parabolic band's current would be carried at that energy.", "For the coupling and the range of masses, a band is taken as a parabola in each direction, which understates α and the polaron's mass where it flattens further out. Where it doesn't reach the phonons' energy, the parabola is fitted where it comes nearest to that, and is rough. In the coupling, a split-off band counts by its Boltzmann factor at 300 K, or is left out if it's over 0.04 eV away and flat in some direction. A polaron's mass is the conductivity mass times the factor that Feynman's whole solution gives for the ellipsoid that best fits its band."]}, "run_times": {"this_property": ["r²SCAN DFPT Γ-point phonons, permittivity and Born charges with their ground state (20 atoms, 32 k-points, further k-points of its own for the field's response): 36 s on 16 vCPUs (AMD EPYC).", "r²SCAN single point with band energies, 2 runs (20 atoms, 32 k-points, bands at 105 k-points): 14 to 22 s each on 16 vCPUs (Intel Xeon).", "r²SCAN single point with band energies, 2 runs (20 atoms, 32 k-points, bands at 5 k-points): 13 to 17 s each on 4 vCPUs (Intel Xeon).", "Together these used 21 vCPU-minutes."]}}